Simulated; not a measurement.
{"formula": "AgSe3I", "space_group": "Pmna", "property": "lattice thermal conductivity", "of": {"temperature_K": 600}, "method": {"name": "the phonons' Boltzmann equation with three-phonon, four-phonon and isotope scattering, and wave-like tunnelling between branches, on forces from r²SCAN+rVV10", "program": "The DFT code, phono3py 4.13 and FourPhonon 1.3, with our own scripts for the force constants", "known_error": "In our tests near 300 K, some in PBEsol, crystals that were too anharmonic for this method or had imaginary modes came out at 0.3 to 4 times the measured value."}, "notes": ["The crystal is taken as perfectly ordered, and any mixing of its elements on one kind of site, as in a solid solution, would usually lower the conductivity, and greatly if their masses differ widely.", "An element's sites are numbered in the order in which the structure lists them.", "Wavevectors q are in the reciprocal axes of the conventional cell.", "The values leave out spin–orbit coupling.", "The remaining notes are on the crystal's structure and ground state.", "r²SCAN+rVV10 puts Cu's and Ag's filled d levels too high, so such a compound's gap is typically 0.6 to 1.1 eV too narrow, and can close."], "caution": "Some of these results are doubtful; see the notes after them.", "values": {"conductivity_W_per_m_K": null}, "structure": {"cell": {"a": 14.941, "b": 4.618, "c": 8.26}, "sites": [["Ag", "4g", 0.25, 0.3061, 0.25], ["Se", "4h", 0, 0.3992, 0.2376], ["Se", "8i", 0.1194, 0.3698, 0.6263], ["I", "4e", 0.162, 0, 0]], "relaxed_in": "r²SCAN+rVV10", "starting_structure": "a calculated one from the Materials Project"}, "ground_state": {"method": "r²SCAN+rVV10", "program": "dft", "energy_above_hull_meV_per_atom": 0, "magnetic_order": "none"}, "notes_on_the_results": {"notes": ["The conductivity isn't settled, since in displacements as large as thermal motion's at 600 K the cubic forces are 31.3% of the harmonic ones, and we trust force constants of the lattice at rest only up to 30%. The fitted force constants give no imaginary phonon.", "Its phonons' widths are on average 15.6% of their frequencies, counting none as over 100%, where we trust this perturbation theory only up to 8%. Without four-phonon scattering, whose calculated rates are unsure once they are so high, the mean width would be 9.5%. The solution itself came to 0.29 W/(m K), as a mean over directions. That and the figures below may be far off, and count as no values. In our tests, crystals that were too anharmonic mostly came out at 0.4 to 0.9 times their measured conductivities, but CuI at 4 times. The force constants were fitted to the forces in 70 randomly displaced supercells, with Born charges found by perturbation theory with r²SCAN.", "By direction, the solution came to 0.31 W/(m K) along a, 0.19 along b and 0.37 along c.", "The heat capacity is 1.44 MJ/(m³ K). In displacements as large as classical thermal motion's, the cubic forces are 31% of the harmonic ones. The strongest bonds set that figure, which says little of a loosely held atom. Over all the modes, most of which carry little heat, the phonons' widths are on average 15.6% of their frequencies, and would be 9.5% without four-phonon scattering. Four-phonon collisions make 30% of the scattering of those that carry the heat.", "Half of the heat is carried by phonons below 18 cm⁻¹, and nine tenths below 42, in a spectrum that reaches 264 and whose widest gap runs from 173 to 209. Half is carried by free paths of over 8.7 nm, in modes that hold 0.41% of the heat capacity. Half is carried by phonons that are faster than 1.1 km/s, and half by those that live longer than 7.4 ps. These medians follow whichever modes still carry the heat, so more scattering can raise them.", "By frequency, in steps of 10 cm⁻¹ from zero, the shares of the heat are 14, 44, 26, 6, 4, 1 and 2%, with 4% above 70. By branch, counted from the lowest at each wavevector, the first 6 carry 31, 22, 18, 6, 5 and 1%, and the other 54 together 15%.", "These are the 8 modes with the largest shares of the heat on this mesh of 273 wavevectors, each with its number of equivalent wavevectors, its frequency, speed and lifetime, and their joint share: branch 3 at q = (0, 0, 1/7), ×2, 16 cm⁻¹, 2.7 km/s, 14 ps, 5.8%; branch 3 at q = (0, 1/13, 0), ×2, 11 cm⁻¹, 1.9 km/s, 29 ps, 5.8%; branch 4 at q = (1/3, 0, 0), ×2, 21 cm⁻¹, 2.5 km/s, 8.5 ps, 4.6%; branch 1 at q = (0, 0, 1/7), ×2, 9 cm⁻¹, 1.5 km/s, 26 ps, 3.4%; branch 1 at q = (0, 1/13, 1/7), ×4, 8 cm⁻¹, 1.1 km/s, 24 ps, 3.4%; branch 2 at q = (0, 1/13, 1/7), ×4, 11 cm⁻¹, 1.4 km/s, 15 ps, 3.1%; branch 3 at q = (0, 1/13, 1/7), ×4, 20 cm⁻¹, 2.3 km/s, 4.8 ps, 2.6%; branch 1 at q = (1/3, 1/13, 1/7), ×8, 12 cm⁻¹, 1.1 km/s, 10 ps, 2.6%. The modes nearest Γ also stand for the longer waves that the mesh misses, so their shares, and those of the lowest frequencies, depend on the mesh. The four-phonon rates are sampled at random, so the lifetime and share of a mode that is scattered mostly that way can be far off.", "It would be 24% higher without four-phonon scattering, the same with one isotope of each element, and the same by relaxation times. Tunnelling between modes gives 50% of it, or 0.14 W/(m K), which is left out of the shares of the heat above. Our own correction for the longest sound waves, which phono3py's mesh samples poorly, gives 9% of the conductivity. In grains of 100 nm, whose walls scatter every phonon, it is 0.27 W/(m K), or 93% as much. That includes 0.14 W/(m K) of tunnelling, which was calculated again with the walls' scattering added to the modes' widths. Of the heat in those grains, tunnelling aside, half is carried below 19 cm⁻¹ and nine tenths below 45, and the lowest three branches carry 69%. With tunnelling, the conductivity within such a grain is 0.30 W/(m K) along a, 0.17 along b and 0.34 along c. Tunnelling isn't calculated again for the mean values without four-phonon scattering and with one isotope of each element, but is held at 0.14 W/(m K).", "By the fitted force constants, the lowest optical mode at Γ is 25 cm⁻¹, moving the atoms mostly along b, with 46% of its kinetic energy on Ag, 30% on I and 24% on Se (24% on Se2); and the lowest mode of the waves that double the cell, at q = (1/2, 0, 0), is 12 cm⁻¹, with 40% of its kinetic energy on Se (27% on Se2 and 12% on Se1), 37% on Ag and 23% on I. Under 40 cm⁻¹ the fit can be off by tens of cm⁻¹, and can hide a weak instability. A mode can be low because its atoms are heavy, so these shares needn't show which atom is held most loosely.", "At 600 K its phonons are strongly damped. Heat then also shifts their frequencies, which is left out, and can change the value by a third or more.", "A separate calculation of its harmonic spectrum, by frozen waves, found no imaginary mode at its own wavevectors."]}, "run_times": {"this_property": ["Drawing of randomly displaced supercells: 2 s on 4 vCPUs (Intel Xeon).", "r²SCAN+rVV10 single point, 74 runs: from 10 s (80 atoms, 2 k-points) to 2.2 min (100 atoms, 4 k-points) on 16 vCPUs, summing to 33 min.", "r²SCAN DFPT permittivity and Born charges with their ground state (20 atoms, 24 k-points, 192-point k-mesh for the density and further k-points of its own for the field's response): 6.7 min on 16 vCPUs (Intel Xeon).", "phono3py and FourPhonon, phonon Boltzmann transport with three-phonon scattering and randomly sampled four-phonon processes, after a fit of force constants to given forces (20 atoms, 273 three-phonon q-points): 3.7 min on 16 vCPUs (Intel Xeon).", "Together these used 12 vCPU-hours."]}}